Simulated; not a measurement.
{"property": "core-level binding energies and their shifts (XPS)", "surface": "bare α-Al₂O₃(0001)", "species": "NMe3 (trimethylamine), adsorbed whole. Its N is bonded to 1 Al of the surface.", "structure_from": "r²SCAN+rVV10 in our DFT code relaxed it, after a search with a learned potential. It's the lowest structure found in which the adsorbate stays whole, and its reactions, which may lead lower, weren't searched for. In that functional it lies at -2.29 eV from the clean slab and the free adsorbate.", "series": ["Core levels after adsorption of ammonia and the methylamines on bare α-Al₂O₃(0001), changing the number of methyl groups", "Core levels after adsorption of NMe3 on bare oxides, changing the oxide", "Core levels after adsorption of NMe3 on α-Al₂O₃(0001), changing how the surface is ended"], "slab": "The slab was cut from the bulk crystal, with 4 Al–O₃–Al layers, of which the lowest is held. Its back is bare and relaxed. Here its cell has 56 Al, 84 O, 3 C, N and 9 H in all, on 1.37 nm², which makes 0.73 of the added species per nm².", "definition": "A binding energy is the energy that takes one electron out of that atom's core shell, with the other electrons relaxed and the nuclei held, as in the main line of an X-ray photoelectron spectrum (XPS). It counts from the clean face's vacuum level, with the substrate's own lines held where they are on the clean face, as spectra are aligned in practice. A measured spectrum counts from the sample's Fermi level, and so lies several eV lower, so it's the distances between the lines here, the substrate's included, that compare with one. A shift is this line less the other, so that a positive one is a higher binding energy. Its initial-state part is the change in the depth of the shell's Kohn–Sham level without a hole, and its final-state part is the rest, which is negative where the hole is better screened. Satellites, multiplets and vibrations are left out.", "method": "Plane-wave PAW DFT in VASP 6.6.1, in r²SCAN, HSE06 and PBEsol, all on that one structure, with a cutoff of 450 eV, real-space projectors, Gaussian smearing of 0.05 eV, the Γ point, and the Coulomb kernel cut off across the vacuum. The PAW files are Al_GW, O, C, N_GW and H. Each energy is the difference of two self-consistent total energies, with and without the hole (ΔSCF). The hole is spherical and has no spin, and the rest of the core is frozen. The runs have no spin. The electron leaves the slab. Our own classical correction turns the thin slab, with a hole in every cell, into a thick solid with one hole. It treats the hole as a charge in a layered dielectric (after Komsa and Pasquarello, Phys. Rev. Lett. 110, 095505, 2013), whose permittivity is the slab's own answer to a field in r²SCAN. With a hole the bands' fillings are held, with few or no empty bands, so VASP's warnings of too few bands and of their order are expected. The energy is minimised until a step gains under 3 meV, or for at most 16 steps (twice, if those still gain over 30), in PBEsol from the ground state's orbitals, and then in each other functional from the last one's. That aims at the state which grows out of the ground state, though where the hole pulls an empty level down, electrons can drift into it. Charges are Bader's, from critic2, and count the hole's own. They're only a rough guide to a shift, since a hole makes its atom's basin swell, and the border between two atoms of one element moves easily. So a species' gain of Bader electrons overstates what the hole draws from the slab, most of all where its atom is bonded to the surface. A bond here is a distance within about 0.4 Å of the sum of two covalent radii.", "scale": "The calculation gives only differences, so each functional is made to match one measured line of each element, which no shift depends on: N 1s at 405.52 eV in NH3 gas (as given by Jana and Herbert, 2023); C 1s at 290.84 eV in CH4 gas (as given by Wang and Chong, 2025); Al 2p3/2 at 72.7 eV from the Fermi level in aluminium (as given by Preobrajenski et al., 2021), with HSE06 made to match r²SCAN on AlCl3 gas instead; O 1s at 539.9 eV in H2O gas (as given by Ozaki et al., 2016). ", "known_errors": "Our lab check was on OH, water and small molecules on oxides, half of them on TiO₂. r²SCAN missed 14 measured shifts between two lines of one element in one sample by 0.30 eV on average, or 11% of their mean size (HSE06 by 0.31 eV and PBEsol by 0.29 eV), and by 1.1 at most, and had the right sign in 14 of the 14 of 0.2 eV or more. It missed 4 distances between lines of unlike elements by 0.34 eV on average, or 0.16% (HSE06 by 0.26 eV and PBEsol by 0.53 eV), and by 0.5 at most. That met our own marks. The scale of Al is set in a metallic crystal, and carries over to other materials less well. On such scales r²SCAN's binding energies of gases were off from measurements by -0.1 to +0.1 eV for Sn, -1.2 to -0.3 eV for Ti, -1.1 to -0.3 eV for Cr, +0.3 to +0.4 eV for Fe and +0.2 to +0.9 eV for Co (at most 0.3%), and no other element was tested. A distance between such a line and another element's has that error too, and shifts between like compounds should be surer. On the molecules by which we chose the PAW files, r²SCAN's shifts differed on average from those of all-electron PySCF, whose whole core relaxes, by 0.04 eV for N (1%; 8 molecules; 0.02 eV in the final-state part alone), 0.05 eV for C (1%; 10 molecules; 0.03 eV in the final-state part alone), 0.15 eV for Al (6%; 6 molecules; 0.09 eV in the final-state part alone) and 0.03 eV for O (2%; 8 molecules; 0.05 eV in the final-state part alone). In tests on a few insulators and semiconductors, a line moved by 0.03 eV on average and 0.16 at most with the holes twice as far apart, at the same coverage (21 holes, in PBEsol); by 0.03 eV on average and 0.10 at most with a thicker slab (9 holes, in PBEsol); by 0.01 eV on average and 0.08 at most with a finer k-mesh (15 holes, in PBEsol); by 0.03 eV on average and 0.13 at most with a cutoff of 600 eV and exact projectors (9 holes, in r²SCAN). Between our thin slabs of one compound, the distance of the substrate's own lines from each other varies by up to about 0.4 eV (0.7 in SrTiO₃). No shift of a surface species from a free molecule was checked against measurements, and such a one also has the error of the face's vacuum level. The lines are for this coverage, and include the field of the species in the other cells. In three PBEsol tests outside metals, a quarter of the coverage moved a line by 0.14 to 0.37 eV, or 14 to 27% of the species' change to the vacuum level. A line also depends on its structure: bonds 0.02 Å shorter moved one molecule's Hf 4f by 0.22 eV.", "substrate": {"about": "Its own lines are of a hole on one atom near the clean slab's middle, which is only 3 Å under its outermost atoms, moved by their initial-state shifts to the mean of that element's atoms there.", "binding_energy_eV": {"Al 2p3/2": {"r²SCAN": 78.69, "HSE06": 78.57, "PBEsol": 78.47}, "O 1s": {"r²SCAN": 535.34, "HSE06": 535.24, "PBEsol": 535.46}}, "electronic_permittivity_in_the_slab's_middle_in_r²SCAN": 3.2, "change_of_the_vacuum_level_from_the_clean_face's_in_r²SCAN_eV": -0.67}, "lines": [{"line": "N 1s", "atom": "N1", "which_is": "N in NMe3, bonded to 3 C, and to Al of the surface", "atoms_like_it_with_itself": 1, "bond_lengths_ang": {"C": [1.48, 1.48, 1.48], "surface Al": [1.97]}, "height_over_the_clean_face's_outermost_heavy_atom_ang": 2.3, "binding_energy_eV": {"r²SCAN": 406.02, "HSE06": 406.09, "PBEsol": 406.16}, "shifts": [{"from": "free NMe3's N bonded to 3 C", "eV": {"r²SCAN": 1.27, "HSE06": 1.3, "PBEsol": 1.24}, "initial-state_part_in_r²SCAN_eV": 2.32, "final-state_part_in_r²SCAN_eV": -1.05}], "in_r²SCAN": {"bader_charge_without_and_with_the_hole_e": [-1.28, -1.22], "species'_gain_of_bader_electrons_with_the_hole": 0.1, "correction_for_the_hole's_images_already_included_eV": 2.57}}, {"line": "C 1s", "atom": "C2", "which_is": "C in NMe3, bonded to 3 H and N", "atoms_like_it_with_itself": 3, "bond_lengths_ang": {"H": [1.09, 1.09, 1.09], "N": [1.48]}, "height_over_the_clean_face's_outermost_heavy_atom_ang": 2.8, "binding_energy_eV": {"r²SCAN": 291.42, "HSE06": 291.45, "PBEsol": 291.38}, "shifts": [{"from": "free NMe3's C bonded to 3 H and N", "eV": {"r²SCAN": 0.15, "HSE06": 0.16, "PBEsol": 0.1}, "initial-state_part_in_r²SCAN_eV": 1.08, "final-state_part_in_r²SCAN_eV": -0.93}], "in_r²SCAN": {"bader_charge_without_and_with_the_hole_e": [0.27, -0.81], "species'_gain_of_bader_electrons_with_the_hole": 0.08, "correction_for_the_hole's_images_already_included_eV": 2.6}}, {"line": "Al 2p3/2", "atom": "Al3", "which_is": "surface Al bonded to 3 O, and to N of the species", "atoms_like_it_with_itself": 1, "bond_lengths_ang": {"O": [1.72, 1.72, 1.72], "species N": [1.97]}, "height_over_the_clean_face's_outermost_heavy_atom_ang": 0.3, "binding_energy_eV": {"r²SCAN": 78.12, "HSE06": 78.05, "PBEsol": 78.03}, "shifts": [{"from": "the substrate's own line", "eV": {"r²SCAN": -0.58, "HSE06": -0.52, "PBEsol": -0.45}, "initial-state_part_in_r²SCAN_eV": -0.87, "final-state_part_in_r²SCAN_eV": 0.29}], "in_r²SCAN": {"bader_charge_without_and_with_the_hole_e": [2.46, 2.94], "correction_for_the_hole's_images_already_included_eV": 2.28}}], "agreement_of_the_functionals": {"shifts_whose_sign_they_agree_on": 2, "shifts_whose_sign_they_disagree_on": 0, "other_shifts_within_0.1_eV_of_zero_in_one_or_more": 1, "their_mean_span": "0.08 eV, or 13% of the shifts' mean size"}, "clean_face's_top_atoms'_binding_energies_in_r²SCAN_eV": ["Al bonded to 3 O, 0.0 Å deep: 79.04", "Al bonded to 6 O, 1.0 Å deep: 78.19", "Al bonded to 6 O, 1.3 Å deep: 78.65"], "structure": {"about": "In Å, with z along the outward normal. The atoms with lines are numbered, and the rest of the species and the slab's nearest atoms follow.", "cell_ang": [[12.576, 0.0, 0.0], [-6.288, 10.891, 0.0], [0.0, 0.0, 21.0]], "atoms": ["N1 0.00 0.00 0.00", "C2 0.24 -1.38 0.47", "Al3 0.01 0.01 -1.97", "C 1.07 0.90 0.49", "C -1.32 0.47 0.47", "H 2.03 0.54 0.12", "H 0.90 1.90 0.08", "H 1.07 0.92 1.58", "H -0.55 -2.03 0.09", "H 0.26 -1.41 1.56", "H 1.19 -1.73 0.06", "H -1.48 1.49 0.11", "H -1.36 0.45 1.56", "H -2.10 -0.16 0.05", "O 1.56 -0.57 -2.44", "O -0.26 1.64 -2.44", "O -1.27 -1.04 -2.44", "O -2.90 0.98 -2.41", "O 0.63 -2.99 -2.41", "O 2.30 2.05 -2.41", "Al -0.88 -2.56 -3.29", "Al -1.77 2.07 -3.29", "Al 2.68 0.52 -3.29", "O -1.51 0.64 -4.59", "O 0.23 -1.63 -4.59", "O 1.32 1.02 -4.59", "Al 1.79 -2.04 -3.56", "Al 0.90 2.58 -3.56", "Al -2.66 -0.50 -3.56", "O -3.85 -1.44 -2.41", "O 3.20 -2.61 -2.41", "O 0.69 4.08 -2.41", "O -2.00 -3.68 -2.42", "O -2.18 3.60 -2.42", "O 4.21 0.12 -2.42", "Al 0.01 0.01 -5.43"]}, "run_times": ["the ground state of a slab in VASP, in PBEsol and then r²SCAN and then HSE06, with its answer to a field (153 atoms): 1,163 s on 16 vCPUs (AMD EPYC).", "a core hole of a slab in VASP, in PBEsol and then r²SCAN and then HSE06, 3 runs (153 atoms): 808 to 1,019 s each on 16 vCPUs (AMD EPYC)."]}